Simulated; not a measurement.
{"formula": "ZnCoO(PO4)", "space_group": "P-1", "property": "Bader charges", "method": {"name": "r²SCAN+U (U = 2.3 eV on Co), with Bader's analysis of the density", "program": "our DFT code", "known_error": "In our tests on over 100 crystals, our DFT code's and VASP's mean charges of an element differed by 0.01 e in the median, and by about 0.3 e at most, in perchlorates, where our DFT code's match a calculation with all the electrons."}, "notes": ["Sites are numbered by element in the order of the structure's list, and are given only where an element's atoms differ by 0.05 e or more.", "A Bader charge is not an oxidation state: in a salt it's usually smaller, and in an alloy it also counts how the atoms share the space.", "Our own script averages the atoms' charges, and gives any maximum of the density on a bond between two like atoms of a non-metal or metalloid to those atoms.", "The remaining notes are on the crystal's structure and ground state.", "In our tests on oxides, the gap in r²SCAN with a U missed measured ones by 0.5 eV on average, and was about as often too wide as too narrow.", "r²SCAN+U can choose the wrong magnetic order, or give one to a crystal that really has none."], "values": {"mean_charges_e": {"Zn": 1.42, "Co": 1.73, "P": 3.87, "O": -1.4}, "charges_of_unlike_sites_e": {"Co1": 1.8, "Co2": 1.66, "O1": -1.07, "O2": -1.51, "O3": -1.52, "O4": -1.43, "O5": -1.49}, "mean_basin_volumes_Å3": {"Zn": 9.6, "Co": 7.9, "P": 2.8, "O": 13.3}}, "structure": {"cell": {"a": 5.28, "b": 5.418, "c": 6.813, "alpha": 106.87, "beta": 106.44, "gamma": 98.28}, "sites": [["Zn", "2i", 0.2584, 0.634, 0.2439], ["Co", "1a", 0, 0, 0], ["Co", "1b", 0, 0, 0.5], ["P", "2i", 0.3263, 0.6091, 0.7414], ["O", "2i", 0.0948, 0.9313, 0.2538], ["O", "2i", 0.1402, 0.6565, 0.8814], ["O", "2i", 0.2479, 0.7267, 0.5614], ["O", "2i", 0.312, 0.3057, 0.6467], ["O", "2i", 0.3697, 0.2874, 0.1165]], "relaxed_in": "r²SCAN+U (U = 2.3 eV on Co)", "starting_structure": "a calculated one from the Alexandria database"}, "ground_state": {"method": "r²SCAN+U", "program": "our DFT code", "energy_above_hull_meV_per_atom": 66, "magnetic_order": "antiferromagnetic", "kind_of_order_is_decided_in_this_method": false}, "run_times": {"this_property": ["Our DFT code, r²SCAN+U single point with Bader charges (32 atoms, 144 k-points, spin-polarised): 1.7 min on 16 vCPUs (AMD EPYC)."]}}